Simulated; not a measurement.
{"formula": "BiCuOSe", "space_group": "P4/nmm", "property": "relaxed structure and ground state", "method": {"name": "LAK", "program": "VASP 6.6.1", "in_general": "The crystal is relaxed with density functional theory in VASP, a plane-wave PAW code, using LAK, a meta-GGA functional, with spin. DFT starts from a learned potential's guess (PET-MAD or PET-OMat) where that lies near the starting structure, and from the starting structure too where the guess goes far. A few collinear magnetic orders are tried wherever a moment survives, and the relaxation keeps the starting symmetry unless such an order lowers it. All this is at 0 K, for perfectly ordered crystals, without zero-point energy, spin–orbit coupling, a Hubbard U or long-range dispersion forces. VASP gives the energies, forces and stresses, and our own optimiser moves the atoms and the cell, with the stress corrected for the finite cutoff.", "caveats": ["Spin–orbit coupling, which is left out, may narrow or close this gap. In our tests on 266 insulators with bismuth, pooled over methods from PBE and r²SCAN to hybrids and G₀W₀, it took 0.45 eV off the gap in the median, and up to 1.7."]}, "values": {"volume_Å3_per_atom": 18.43, "density_g_per_cm3": 8.28, "formation_energy_eV_per_atom": -0.694, "band_gap_eV": 0.47, "least_direct_gap_eV": 0.57, "magnetic_order": "none"}, "structure": {"origin_choice": 2, "cell": {"a": 3.981, "c": 9.301}, "sites": [["Bi", "2c", 0.25, 0.25, 0.3645], ["Cu", "2a", 0.75, 0.25, 0], ["O", "2b", 0.75, 0.25, 0.5], ["Se", "2c", 0.25, 0.25, 0.8298]], "relaxed_in": "LAK", "starting_structure": "a calculated one from the Materials Project", "before_relaxation": {"space_group": "P4/nmm", "origin_choice": 2, "cell": {"a": 3.95, "c": 9.068}, "sites": [["Bi", "2c", 0.25, 0.25, 0.3602], ["Cu", "2a", 0.75, 0.25, 0], ["O", "2b", 0.75, 0.25, 0.5], ["Se", "2c", 0.25, 0.25, 0.8272]]}}, "notes_on_the_results": {"notes": ["Relaxed BiCuOSe: space group P4/nmm, 8 atoms in the primitive cell, 18.43 Å³ per atom, 8.28 g/cm³", "Neighbours: Bi has 4 O at 2.36 Å and 4 Se at 3.35 Å. Cu has 4 Se at 2.54 Å and 4 Cu at 2.81 Å [CuSe₄ tetrahedron, angles 103 to 113°]. O has 4 Bi at 2.36 Å. Se has 4 Cu at 2.54 Å and 4 Bi at 3.35 Å. The shortest Bi–Bi distance is 3.78 Å and Bi–Cu 3.93 Å.", "The strongest bonds, judged by their lengths, form layers, but the longer bonds between those, of which the shortest is Bi–Se at 3.35 Å, add up to enough for the network to count as three-dimensional. They wouldn't if all were about 0.1 Å longer, so calling it three-dimensional says little about how firmly the layers hold.", "Formation energy: −0.694 eV per atom, from rhombohedral Bi (space group R-3m), fcc Cu (space group Fm-3m), O₂ molecules and trigonal Se (space group P3_121).", "Magnetism: no moments survive from a start with parallel spins.", "Band gap (LAK): 0.47 eV, indirect, from a point near k = (0.24, 0, 0.5) to Γ. The least direct gap is 0.57 eV, at Z. Spin–orbit coupling, which is left out, may narrow or close this gap. In our tests on 266 insulators with bismuth, pooled over methods from PBE and r²SCAN to hybrids and G₀W₀, it took 0.45 eV off the gap in the median, and up to 1.7. Here k is in the reciprocal axes of the conventional cell."]}, "run_times": {"this_calculation": ["VASP, LAK single point, 2 runs (8 atoms): 2.2 min (32 k-points, spin-polarised, light settings) and 2.7 min (128 k-points) on 4 vCPUs (AMD EPYC).", "The learned potential PET-OMat, finite-difference Hessian to precondition DFT's relaxation, 2 runs (8 atoms): 8 to 9 s each on 4 vCPUs (Intel Xeon).", "VASP, LAK relaxation, 2 runs (8 atoms): 7.3 min (128 k-points, 3 steps) and 7.3 min (72 k-points, 4 steps) on 4 vCPUs (AMD EPYC).", "VASP, LAK single point with band energies (8 atoms, 128 k-points, bands at 150 k-points): 11 min on 4 vCPUs (AMD EPYC).", "Together these used 2.1 vCPU-hours."]}}